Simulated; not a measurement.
{"material": "amorphous SiO₂/largely crystalline HfO₂ with an oxide layer of 75% Zr and 25% Pb", "family": "dipole layers between amorphous silica and largely crystalline hafnia", "design": {"dopant": "Zr", "codopant": "Pb", "share": 25}, "added_cations_1e14_per_cm2": {"Pb": 1.81, "Zr": 5.44}, "method": "Learned potentials made this structure. NEP89 quenched the two films, and PET-MAD relaxed them, and then, with every mass set to 25 u, melted the middle of the stack at 5000 K, held it at 3200 K for 4.5 ps, cooled it to 1400 K in 9 ps and then to 100 K, and relaxed it. r²SCAN at 500 eV (PAW, Γ point, dipole correction) then relaxed it for up to 12 steps, towards 0.12 eV/Å. Atoms tagged 0 stayed where the potentials put them, and those tagged 2 moved as one body. The undoped stacks' and crystalline oxides' values were calculated beforehand in the DFT code, with the same PAW files. A threshold shift is the vacuum step of a blank, which is the same stack with a layer of HfO₂, less this stack's.", "check_against_measurements": "This method missed its check: for six elements, differences between mean shifts were 0.32 V off, where 0.25 was allowed and predicting no change gives 0.44. That supports a large change's direction, and not its size. The other quantities are unchecked. No measured shift was compared for Pb. No measured shift was compared for Zr.", "limits": "There is no silicon channel, gate metal or fixed charge, and the layer was put at the interface by hand. The potentials have no explicit long-range electrostatics. PET-MAD's energies favour large dipoles more than r²SCAN's do, so it probably exaggerates differences between layers. The slab's free faces can set its gap. The melt's height is fixed by an assumed volume for each oxide, which the added thickness mostly repeats.", "note": "This is one small glass. Its step scatters from glass to glass by 0.6 to 1.2 V, depending on the layer, so only the mean of many is a prediction. A state's shares are as the DFT code divides it among the atoms, and another division would give other shares.", "zero_of_the_shifts": "The blank only adds HfO₂ to HfO₂, which should shift nothing, yet its vacuum step lies 0.26 ± 0.05 V from that of the stack with no layer, for an unknown cause. So the zero of these shifts is unsure by about that much, and those from the blank were mostly more negative than the measured ones. This layer's mean shift is negative from the blank and positive from the stack with no layer, so the calculation doesn't show which way it moves a threshold.", "threshold_shift_of_all_cells_V": {"mean": -0.246, "standard_error": 0.059, "cells": 128, "mean_from_the_stack_with_no_layer": 0.019}, "r2SCAN": {"vacuum_step_hafnia_less_silica_eV": -0.93, "slab_gap_eV": 4.411, "highest_filled_state_shares": {"O": 0.95, "Si": 0.0, "Hf": 0.04, "Zr": 0.0, "Pb": 0.0}, "lowest_empty_state_shares": {"O": 0.4, "Si": 0.0, "Hf": 0.17, "Zr": 0.28, "Pb": 0.15}, "threshold_shift_V": -0.678, "largest_force_left_eV_per_angstrom": 0.347, "dopants": {"Pb": {"effective_coordination_number": 3.26, "oxygen_bond_angstrom": 2.336, "share_of_its_oxygens_on_Si": 0.25, "share_of_its_oxygens_on_Hf": 0.62}, "Zr": {"effective_coordination_number": 5.18, "oxygen_bond_angstrom": 2.066, "share_of_its_oxygens_on_Si": 0.34, "share_of_its_oxygens_on_Hf": 0.66}}, "Si_O_Si_bridges": 43, "oxygens_on_one_Si": 10, "O_O_bonds": 0}, "structure_from_the_learned_potentials": {"cell_angstrom": [10.5, 10.5, 29.0], "elements": "O O O Si O Si O Si O O O Si Si O Si O Si O O Si O O O Si Si O O O Si Si O Si O Si O Si O Si O Si O O Si O Si O O O O Si O O O O O O O O O O Si O Si O Si O O O O O Si O Hf Hf O Hf O O O O O O Hf O Hf Hf O Hf O Hf O O O O O Hf Hf Hf O O Hf O Hf O O O O Hf Hf O O O Hf O O O Hf O O Hf O O O Hf O O O O O O Hf O Hf O O O Hf O O Hf O O Hf O O O Zr O O Zr O O Zr O Zr Zr O O O Pb O O O Zr Pb O", "tags": "1110100110100011111010010000001110010101011001001011010100111100100011102221121221221211112211121112121211212121221211222122212121112122121212211111111111111111111111", "positions_angstrom": [[2.65, 5.809, 9.802], [3.741, 1.567, 11.544], [5.043, 0.178, 9.677], [3.048, 6.274, 8.297], [5.705, 5.69, 9.634], [3.704, 4.766, 5.832], [3.866, 1.414, 7.342], [3.162, 0.097, 11.134], [1.761, 10.385, 11.95], [5.513, 8.206, 5.217], [7.033, 4.926, 11.881], [8.765, 9.824, 6.15], [5.03, 0.634, 8.159], [2.208, 0.648, 5.393], [1.185, 5.033, 13.726], [4.321, 9.481, 11.604], [5.619, 7.118, 8.852], [0.159, 8.352, 12.392], [8.412, 1.348, 9.671], [8.962, 6.721, 6.341], [1.434, 5.423, 12.142], [8.94, 5.704, 7.621], [10.147, 10.12, 5.305], [2.407, 4.776, 11.013], [7.987, 1.631, 8.136], [7.657, 6.452, 5.37], [0.04, 3.918, 8.778], [5.44, 9.821, 7.268], [5.764, 9.775, 5.66], [8.961, 4.293, 8.417], [5.773, 5.941, 13.948], [5.664, 9.557, 10.656], [0.623, 1.413, 9.148], [3.611, 1.467, 5.742], [2.461, 5.691, 5.229], [7.182, 5.883, 13.196], [8.666, 0.412, 7.34], [8.201, 0.774, 11.148], [1.766, 6.825, 7.476], [1.171, 10.395, 8.932], [6.324, 6.992, 7.414], [7.947, 4.336, 9.654], [4.59, 2.91, 11.818], [6.371, 1.542, 8.209], [6.106, 6.777, 5.809], [7.015, 10.137, 11.319], [8.414, 3.063, 7.487], [5.112, 5.533, 5.406], [2.674, 10.424, 9.568], [1.471, 6.856, 5.867], [6.149, 8.224, 9.894], [0.356, 9.376, 9.902], [4.819, 0.511, 5.065], [3.745, 4.331, 11.846], [8.879, 8.308, 6.746], [5.655, 3.185, 10.6], [3.632, 4.993, 7.452], [3.628, 3.132, 5.419], [2.595, 4.858, 14.498], [10.016, 2.944, 11.202], [0.344, 9.663, 11.511], [7.816, 7.304, 12.798], [1.202, 9.896, 5.812], [1.726, 8.403, 5.332], [6.539, 4.538, 10.396], [1.096, 9.805, 7.416], [4.09, 7.516, 8.495], [7.354, 10.024, 5.333], [7.708, 1.912, 12.168], [1.94, 3.363, 10.387], [0.482, 2.842, 9.924], [10.402, 6.494, 5.599], [4.143, 9.401, 23.501], [9.4, 9.396, 23.513], [5.29, 0.648, 23.935], [3.182, 9.403, 19.788], [1.812, 4.122, 20.23], [0.364, 2.396, 22.116], [4.3, 7.664, 20.103], [5.616, 5.9, 22.116], [5.286, 4.15, 23.93], [7.984, 4.123, 16.468], [4.139, 5.897, 23.5], [8.146, 2.396, 21.93], [8.762, 9.111, 16.54], [1.481, 0.648, 22.398], [1.789, 2.376, 18.22], [9.268, 5.519, 16.093], [1.709, 5.946, 18.318], [8.353, 5.873, 19.801], [0.367, 9.397, 22.118], [8.141, 5.899, 21.929], [4.505, 6.039, 18.168], [7.009, 4.132, 20.253], [6.98, 0.545, 20.135], [1.476, 7.646, 22.394], [5.679, 4.211, 18.228], [3.205, 2.372, 19.736], [6.999, 7.657, 20.314], [2.85, 0.652, 23.874], [0.552, 7.702, 18.443], [0.043, 7.642, 23.928], [3.149, 5.921, 19.76], [5.286, 7.648, 23.931], [9.732, 2.442, 18.395], [9.558, 4.222, 20.065], [8.104, 0.648, 23.891], [5.735, 7.589, 18.674], [4.14, 2.397, 23.503], [7.344, 8.881, 18.101], [2.889, 5.894, 21.911], [1.776, 9.456, 18.33], [1.477, 4.146, 22.396], [2.895, 9.408, 21.913], [9.506, 0.658, 20.113], [5.621, 9.4, 22.121], [8.36, 2.477, 19.898], [5.128, 2.895, 13.353], [2.846, 4.149, 23.869], [9.398, 2.393, 23.513], [0.361, 5.895, 22.113], [9.554, 7.602, 19.915], [8.101, 7.648, 23.886], [6.731, 4.148, 22.412], [0.043, 4.144, 23.93], [5.095, 4.083, 16.289], [2.893, 2.395, 21.912], [10.473, 7.964, 16.514], [2.847, 7.65, 23.863], [1.781, 0.697, 20.258], [8.415, 9.346, 19.86], [4.293, 4.143, 19.777], [9.395, 5.894, 23.512], [7.131, 2.438, 18.26], [8.1, 4.147, 23.886], [8.15, 9.405, 21.93], [0.463, 0.67, 18.641], [0.047, 0.645, 23.933], [6.976, 5.909, 18.333], [6.735, 0.649, 22.415], [7.416, 0.484, 16.56], [5.62, 2.398, 22.122], [6.73, 7.649, 22.413], [4.612, 2.243, 18.156], [0.175, 6.13, 14.416], [4.304, 0.626, 20.006], [4.566, 4.481, 14.516], [9.561, 0.139, 11.754], [0.413, 3.591, 13.741], [5.776, 0.659, 18.468], [0.202, 3.974, 16.47], [1.791, 7.674, 20.238], [0.522, 4.19, 18.578], [8.87, 9.572, 14.542], [8.607, 2.204, 16.62], [9.436, 7.789, 13.838], [9.754, 9.517, 18.318], [8.36, 5.003, 13.942], [9.675, 5.851, 18.079], [7.045, 0.509, 14.154], [8.642, 2.119, 14.553], [10.341, 0.884, 16.559], [4.736, 9.37, 18.204], [9.037, 3.277, 12.959], [1.45, 2.255, 15.695], [8.249, 7.262, 15.658]]}, "structure_after_r2SCAN": {"cell_angstrom": [10.5, 10.5, 29.0], "elements": "O O O Si O Si O Si O O O Si Si O Si O Si O O Si O O O Si Si O O O Si Si O Si O Si O Si O Si O Si O O Si O Si O O O O Si O O O O O O O O O O Si O Si O Si O O O O O Si O Hf Hf O Hf O O O O O O Hf O Hf Hf O Hf O Hf O O O O O Hf Hf Hf O O Hf O Hf O O O O Hf Hf O O O Hf O O O Hf O O Hf O O O Hf O O O O O O Hf O Hf O O O Hf O O Hf O O Hf O O O Zr O O Zr O O Zr O Zr Zr O O O Pb O O O Zr Pb O", "tags": "1110100110100011111010010000001110010101011001001011010100111100100011102221121221221211112211121112121211212121221211222122212121112122121212211111111111111111111111", "positions_angstrom": [[2.643, 5.844, 9.809], [3.792, 1.546, 11.572], [5.046, 0.141, 9.66], [3.048, 6.274, 8.297], [5.661, 5.575, 9.439], [3.704, 4.766, 5.832], [3.866, 1.414, 7.342], [3.181, 0.086, 11.152], [1.768, 10.334, 11.951], [5.513, 8.206, 5.217], [6.7, 5.338, 11.744], [8.765, 9.824, 6.15], [5.03, 0.634, 8.159], [2.208, 0.648, 5.393], [1.596, 4.842, 13.776], [4.334, 9.46, 11.601], [5.611, 7.087, 8.848], [0.214, 8.216, 12.3], [8.431, 1.377, 9.691], [8.962, 6.721, 6.341], [1.601, 5.246, 12.184], [8.94, 5.704, 7.621], [10.147, 10.12, 5.305], [2.529, 4.711, 10.95], [7.987, 1.631, 8.136], [7.657, 6.452, 5.37], [0.04, 3.918, 8.778], [5.44, 9.821, 7.268], [5.764, 9.775, 5.66], [8.961, 4.293, 8.417], [6.21, 5.71, 14.249], [5.68, 9.544, 10.659], [0.658, 1.418, 9.042], [3.611, 1.467, 5.742], [2.461, 5.691, 5.229], [7.357, 5.814, 13.121], [8.666, 0.412, 7.34], [8.23, 0.799, 11.182], [1.766, 6.825, 7.476], [1.19, 10.392, 8.926], [6.324, 6.992, 7.414], [8.003, 4.37, 9.711], [4.709, 2.866, 11.824], [6.371, 1.542, 8.209], [6.106, 6.777, 5.809], [7.008, 10.201, 11.298], [8.414, 3.063, 7.487], [5.112, 5.533, 5.406], [2.679, 10.428, 9.586], [1.471, 6.856, 5.867], [6.143, 8.172, 9.929], [0.345, 9.397, 9.888], [4.819, 0.511, 5.065], [3.889, 4.275, 11.706], [8.879, 8.308, 6.746], [5.842, 3.114, 10.654], [3.632, 4.993, 7.452], [3.628, 3.132, 5.419], [3.045, 4.812, 14.493], [10.28, 2.819, 11.238], [0.357, 9.592, 11.509], [7.916, 7.334, 13.016], [1.202, 9.896, 5.812], [1.726, 8.403, 5.332], [6.536, 4.57, 10.364], [1.096, 9.805, 7.416], [4.09, 7.516, 8.495], [7.354, 10.024, 5.333], [7.934, 1.928, 12.291], [2.076, 3.345, 10.213], [0.593, 2.824, 9.852], [10.402, 6.494, 5.599], [4.873, 9.143, 23.735], [10.13, 9.138, 23.747], [6.02, 0.39, 24.169], [3.892, 9.159, 20.02], [2.533, 3.865, 20.481], [1.094, 2.138, 22.35], [5.009, 7.41, 20.339], [6.346, 5.642, 22.35], [6.016, 3.893, 24.164], [8.895, 3.896, 16.406], [4.869, 5.639, 23.734], [8.876, 2.138, 22.164], [9.404, 8.73, 16.728], [2.211, 0.39, 22.632], [2.484, 2.138, 18.471], [10.147, 5.428, 16.421], [2.391, 5.715, 18.618], [9.021, 5.577, 20.054], [1.097, 9.14, 22.352], [8.871, 5.642, 22.163], [5.171, 5.8, 18.379], [7.714, 3.862, 20.491], [7.704, 0.313, 20.321], [2.206, 7.389, 22.628], [6.289, 3.959, 18.399], [3.899, 2.111, 19.981], [7.706, 7.394, 20.532], [3.58, 0.395, 24.108], [1.247, 7.454, 18.776], [0.773, 7.384, 24.162], [3.858, 5.673, 20.006], [6.016, 7.39, 24.166], [10.396, 2.226, 18.567], [10.257, 3.922, 20.36], [8.834, 0.39, 24.126], [6.429, 7.318, 18.904], [4.871, 2.139, 23.737], [8.037, 8.571, 18.302], [3.619, 5.636, 22.145], [2.455, 9.187, 18.563], [2.207, 3.888, 22.63], [3.625, 9.151, 22.147], [10.233, 0.411, 20.291], [6.351, 9.143, 22.355], [9.041, 2.227, 20.094], [5.252, 2.853, 13.358], [3.576, 3.891, 24.103], [10.128, 2.136, 23.747], [1.091, 5.637, 22.347], [10.248, 7.387, 20.171], [8.831, 7.39, 24.12], [7.461, 3.89, 22.646], [0.773, 3.887, 24.164], [5.607, 3.812, 16.495], [3.624, 2.138, 22.146], [11.052, 7.458, 16.862], [3.577, 7.392, 24.098], [2.488, 0.437, 20.461], [9.123, 9.108, 20.06], [4.991, 3.893, 19.987], [10.125, 5.636, 23.746], [7.815, 2.245, 18.39], [8.83, 3.889, 24.12], [8.88, 9.148, 22.164], [1.168, 0.442, 18.812], [0.777, 0.387, 24.167], [7.654, 5.597, 18.553], [7.466, 0.391, 22.649], [8.141, 0.176, 16.731], [6.35, 2.14, 22.356], [7.461, 7.391, 22.647], [5.278, 1.978, 18.381], [0.588, 5.917, 14.516], [5.025, 0.376, 20.248], [4.977, 4.288, 14.74], [9.55, 0.037, 11.802], [0.89, 3.376, 13.913], [6.455, 0.417, 18.689], [1.115, 3.945, 16.746], [2.51, 7.444, 20.497], [1.224, 3.924, 18.864], [9.571, 9.219, 14.749], [9.285, 1.958, 16.745], [9.718, 7.428, 13.831], [10.433, 9.301, 18.446], [8.698, 4.876, 13.394], [10.354, 5.538, 18.438], [7.753, 0.104, 14.332], [9.188, 1.779, 14.657], [11.117, 0.81, 16.701], [5.434, 9.12, 18.449], [9.496, 3.028, 13.076], [2.187, 2.189, 15.873], [8.857, 6.955, 15.811]]}, "run_times": ["melt and quench of 2 cells with the learned potential PET-MAD, 64 runs (166 atoms): 2,293 to 5,320 s each on 4 vCPUs (AMD EPYC, Intel Xeon).", "r²SCAN relaxation, 128 runs (166 atoms): 128 to 1,080 s each on 16 vCPUs (AMD EPYC, Intel Xeon).", "HSE06 single point, 4 runs (166 atoms): 468 to 737 s each on 16 vCPUs (AMD EPYC, Intel Xeon)."]}